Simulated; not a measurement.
{"formula": "ScNbAl2", "space_group": "P4/mmm", "property": "electric field gradients and quadrupole couplings", "method": {"name": "r²SCAN", "program": "dft", "known_error": "In our tests on 74 crystals, 83 quadrupole couplings of various elements lay typically 10% from the measured ones, and within 25% four times in five, though small ones can be far off."}, "notes": ["The gradients are for atoms at rest. Vzz is the tensor's principal value of largest size. A coupling is the size of eQVzz/h, for the isotope's tabulated quadrupole moment Q (Stone, IAEA, INDC(NDS)-0833, 2021)."], "caution": "Some of these results are doubtful; see the notes after them.", "structure": {"cell": {"a": 4.155, "c": 4.097}, "sites": [["Sc", "1a", 0, 0, 0], ["Nb", "1c", 0.5, 0.5, 0], ["Al", "2e", 0, 0.5, 0.5]], "relaxed_in": "r²SCAN", "starting_structure": "a calculated one from the Alexandria database"}, "values": {"sites": {"Sc": {"Vzz_1e21_V_per_m2": 2.65, "asymmetry": 0.0, "isotope": "45Sc", "quadrupole_coupling_size_MHz": 14.1, "highest_NQR_line_MHz": 3.02}, "Nb": {"Vzz_1e21_V_per_m2": 4.55, "asymmetry": 0.0, "isotope": "93Nb", "quadrupole_coupling_size_MHz": 35.2, "highest_NQR_line_MHz": 5.87}, "Al": {"Vzz_1e21_V_per_m2": -2.43, "asymmetry": 0.14, "Vzz_axis": "along c", "isotope": "27Al", "quadrupole_coupling_size_MHz": 8.6, "highest_NQR_line_MHz": 2.57}}}, "ground_state": {"method": "r²SCAN", "program": "dft", "energy_above_hull_meV_per_atom": 107, "magnetic_order": "none"}, "notes_on_the_results": {"notes": ["By Löwdin's projections, Al's p orbital along the axis of Vzz holds 0.91 electrons, and the two across it 0.73 each on average. These counts move charge from anions to cations, so they compare only between sites with like neighbours, and to about 0.03 electron. In our tests an imbalance of under 0.2 electron followed the gradient poorly.", "At Sc and Nb, a coarser mesh of k-points may change the gradient by up to a quarter, or by 0.04 × 10²¹ V/m² where it is small."]}, "run_times": {"this_property": ["r²SCAN single point with electric field gradients (4 atoms, 13,718 k-points): 13 s on 16 vCPUs (Intel Xeon).", "r²SCAN single point with electric field gradients (4 atoms, 5,488 k-points): 10 s on 4 vCPUs (AMD EPYC).", "r²SCAN single point (4 atoms, 2,816 k-points): 8 s on 4 vCPUs (AMD EPYC).", "Together these used 4.7 vCPU-minutes."]}}